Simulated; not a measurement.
{"formula": "CdO", "space_group": "Fm-3m", "property": "the optical frequencies, with the atoms that move in each", "method": {"name": "lattice dynamics at Γ, starting from the crystal as relaxed in BEEF-vdW", "program": "VASP 6.6.1", "run_in": "BEEF-vdW", "as_run": ["VASP calculated the vibrations at Γ from displacements in BEEF-vdW, for the relaxed crystal."], "in_general": "The harmonic frequencies at the zone centre of the primitive cell are calculated in the ground state's own method and magnetic order, for a metal or an insulator. They leave out the longitudinal shift, anharmonicity and the rest of the zone, so they can't show that a crystal is stable. Against 15 or more crystals' measurements, r²SCAN's and HSE06's highest frequency was typically 2 or 3% off, more if soft. Our DFT code gives the force constants, or VASP the forces on displaced atoms, from which our own scripts take them. The scripts impose the crystal's symmetry and the acoustic sum rule, and find the modes."}, "notes": ["VASP calculated the vibrations at Γ from displacements in BEEF-vdW, for the relaxed crystal."], "values": {"lowest_optical_vibration_at_Γ_in_cm⁻¹": 228, "highest_vibration_at_Γ_without_the_longitudinal_shift_in_cm⁻¹": 228}, "structure": {"cell": {"a": 4.794}, "sites": [["Cd", "4a", 0, 0, 0], ["O", "4b", 0.5, 0.5, 0.5]], "relaxed_in": "BEEF-vdW", "starting_structure": "a measured one from the Crystallography Open Database"}, "notes_on_the_results": {"notes": ["Optical vibrations at Γ in cm⁻¹: 228 (×3). Its kinetic energy is 88% O and 12% Cd.", "Each element's frequency in cm⁻¹, if one of its atoms moved in every primitive cell, all in step, with the other atoms held, as a root mean square over sites and directions: Cd 81 and O 214. That leaves out the forces between an atom and its own copies, the nearest 3.4 Å away, so an atom that moved alone could be far faster. The root mean square of all the frequencies at Γ, with the three acoustic ones as zero, is 162 cm⁻¹."]}, "run_times": {"this_calculation": ["VASP, BEEF-vdW forces in one displaced cell for Γ phonons, 2 runs (2 atoms, 19×19×19 k-mesh): 41 to 47 s each on 16 vCPUs."]}}